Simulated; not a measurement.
{"formula": "SmCdTl", "space_group": "P6_3/mmc", "property": "magnetic moments under pressure", "method": {"name": "r²SCAN, from cells of slightly less and more volume with the shape and atoms relaxed, at 0 K", "program": "our DFT code", "known_error": "In our tests of r²SCAN on three strongly magnetic metals, the net moment's fall with pressure was within 12% of the measured one in two of them, but three times too small in YFe₂, and in 29 crystals whose d ln m/d ln V was 1 or more, another meta-GGA found no magnetic order in half, and typically differed by a factor of two in the rest; none of those tests used our PAW files with 4f in the core."}, "notes": ["The values leave out spin–orbit coupling.", "The remaining notes are on the crystal's structure and ground state.", "A real form can lie above another if it is made at high pressure or temperature. DFT can also misrank two forms, as r²SCAN puts rutile above anatase, and hcp Co above bcc.", "Sm is calculated as trivalent, with its 4f electrons held in the core, so their moment and levels are left out. Its PAW file is pslibrary's, regenerated with an added f projector that was set by agreement with VASP."], "caution": "The crystal's structure or ground state is in some doubt; see the notes after the results.", "values": {"log_moment_slope_with_log_volume": -2.45, "hydrostatic_bulk_modulus_GPa": 59.3}, "structure": {"cell": {"a": 4.934, "c": 7.408}, "sites": [["Sm", "2a", 0, 0, 0], ["Cd", "2c", "1/3", "2/3", 0.25], ["Tl", "2d", "1/3", "2/3", 0.75]], "relaxed_in": "r²SCAN", "starting_structure": "a calculated one from the Materials Project"}, "ground_state": {"method": "r²SCAN", "program": "our DFT code", "energy_above_hull_meV_per_atom": 58, "magnetic_order_without_4f_moments": "antiferromagnetic"}, "notes_on_the_results": {"notes": ["With 2% less and more volume (steps of 0.02 in ln V), and the shape and atoms relaxed, in the same magnetic order, the pressure changes by +1.24 and −1.13 GPa, which is a bulk modulus of 59.3 GPa. Each 1% of volume changes a by 0.22% and c by 0.56%.", "The integral of the spin density's size, which is 0.09 μB per atom, changes by +4.45% when squeezed and by −5.34% when stretched, so d ln m/d ln V is −2.45.", "The remaining notes are on the crystal's structure and ground state.", "The crystal lies 58 meV per atom above another structure of this formula, one from OQMD in space group P6_3mc.", "Only some starts reach its moments, and DFT often gives such a metal moments that the real one lacks, so this one's may not be real."]}, "run_times": {"this_property": ["Our DFT code, r²SCAN relaxation in a fixed cell, 15 runs (12 atoms, 280 k-points, spin-polarised): from 44 s to 3.5 min (both of those: 3 steps) on 16 vCPUs, summing to 21 min."]}}